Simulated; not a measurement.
{"formula": "CsTlCdF6", "space_group": "Imma", "property": "Bader charges", "method": {"name": "r²SCAN, with Bader's analysis of the density", "program": "our DFT code", "known_error": "In our tests on over 100 crystals, our DFT code's and VASP's mean charges of an element differed by 0.01 e in the median, and by about 0.3 e at most, in perchlorates, where our DFT code's match a calculation with all the electrons."}, "notes": ["Sites are numbered by element in the order of the structure's list, and are given only where an element's atoms differ by 0.05 e or more.", "A Bader charge is not an oxidation state: in a salt it's usually smaller, and in an alloy it also counts how the atoms share the space.", "Our own script averages the atoms' charges, and gives any maximum of the density on a bond between two like atoms of a non-metal or metalloid to those atoms.", "The values leave out spin–orbit coupling.", "The remaining notes are on the crystal's structure and ground state.", "The gap of a halide in r²SCAN is typically 25 to 35% too narrow, by our tests."], "structure": {"cell": {"a": 7.851, "b": 8.175, "c": 11.472}, "sites": [["Cs", "4e", 0, 0.25, 0.5883], ["Tl", "4a", 0, 0, 0], ["Cd", "4c", 0.25, 0.25, 0.25], ["F", "4e", 0, 0.25, 0.3276], ["F", "4e", 0, 0.25, 0.9269], ["F", "16j", 0.2038, 0.0507, 0.1191]], "relaxed_in": "r²SCAN", "starting_structure": "a calculated one from the Alexandria database"}, "values": {"mean_charges_e": {"Cs": 0.95, "Tl": 1.94, "Cd": 1.52, "F": -0.73}, "charges_of_unlike_sites_e": {"F1": -0.77, "F2": -0.72, "F3": -0.73}, "mean_basin_volumes_Å3": {"Cs": 42.0, "Tl": 15.2, "Cd": 14.5, "F": 17.3}}, "ground_state": {"method": "r²SCAN", "program": "our DFT code", "energy_above_hull_meV_per_atom": 44, "magnetic_order": "none"}, "notes_on_the_results": {"notes": ["The basins leave out 5% of the cell, where the density is under 0.001 electrons per bohr³."]}, "run_times": {"this_property": ["Our DFT code, r²SCAN single point with Bader charges (18 atoms, 5×5×5 k-mesh): 22 s on 4 vCPUs (AMD EPYC)."]}}